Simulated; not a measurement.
{"formula": "Ca3Cu2Ag4", "space_group": "C2/m", "property": "Bader charges", "method": {"name": "r²SCAN, with Bader's analysis of the density", "program": "our DFT code", "known_error": "In our tests on over 100 crystals, our DFT code's and VASP's mean charges of an element differed by 0.01 e in the median, and by about 0.3 e at most, in perchlorates, where our DFT code's match a calculation with all the electrons."}, "notes": ["Sites are numbered by element in the order of the structure's list, and are given only where an element's atoms differ by 0.05 e or more.", "A Bader charge is not an oxidation state: in a salt it's usually smaller, and in an alloy it also counts how the atoms share the space.", "Our own script averages the atoms' charges, and gives any maximum of the density on a bond between two like atoms of a non-metal or metalloid to those atoms.", "Electrons between the atoms, as in an electride, count as an atom's unless the density has a maximum there."], "values": {"mean_charges_e": {"Ca": 1.39, "Cu": -0.57, "Ag": -0.76}, "charges_of_unlike_sites_e": {"Ag1": -0.82, "Ag2": -0.69}, "mean_basin_volumes_Å3": {"Ca": 14.5, "Cu": 22.1, "Ag": 26.8}}, "structure": {"cell": {"a": 10.652, "b": 4.488, "c": 8.86, "beta": 113.06}, "sites": [["Ca", "2a", 0, 0, 0], ["Ca", "4i", 0.317, 0, 0.3591], ["Cu", "4i", 0.4176, 0, 0.7422], ["Ag", "4i", 0.0198, 0, 0.3548], ["Ag", "4i", 0.2716, 0, 0.9199]], "relaxed_in": "r²SCAN", "starting_structure": "a calculated one from the Alexandria database"}, "ground_state": {"method": "r²SCAN", "program": "our DFT code", "energy_above_hull_meV_per_atom": 67, "magnetic_order": "none"}, "run_times": {"this_property": ["Our DFT code, r²SCAN single point with Bader charges (9 atoms, 480 k-points): 14 s on 16 vCPUs (AMD EPYC)."]}}